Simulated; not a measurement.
{"formula": "ZnCr2O4", "space_group": "Fd-3m", "property": "the optical frequencies, with the atoms that move in each", "method": {"name": "lattice dynamics at Γ, starting from the crystal as relaxed in r²SCAN+U (U = 1 eV on Cr)", "program": "our DFT code", "run_in": "r²SCAN+U", "as_run": ["Our DFT code calculated the vibrations at Γ from displacements in r²SCAN+U, for the relaxed crystal, in its magnetic order and averaged over that order's domains."], "in_general": "The harmonic frequencies at the zone centre of the primitive cell are calculated in the ground state's own method and magnetic order, for a metal or an insulator. They leave out the longitudinal shift, anharmonicity and the rest of the zone, so they can't show that a crystal is stable. Against 15 or more crystals' measurements, r²SCAN's and HSE06's highest frequency was typically 2 or 3% off, more if soft. Our DFT code gives the force constants, or VASP the forces on displaced atoms, from which our own scripts take them. The scripts impose the crystal's symmetry and the acoustic sum rule, and find the modes."}, "values": {"lowest_optical_vibration_at_Γ_in_cm⁻¹": 183, "highest_vibration_at_Γ_without_the_longitudinal_shift_in_cm⁻¹": 687}, "structure": {"origin_choice": 2, "cell": {"a": 8.33}, "sites": [["Zn", "8a", 0.125, 0.125, 0.125], ["Cr", "16d", 0.5, 0.5, 0.5], ["O", "32e", 0.2611, 0.2611, 0.2611]], "relaxed_in": "r²SCAN+U (U = 1 eV on Cr)", "starting_structure": "a measured one from the Crystallography Open Database"}, "notes_on_the_results": {"notes": ["Our DFT code calculated the vibrations at Γ from displacements in r²SCAN+U, for the relaxed crystal, in its magnetic order and averaged over that order's domains.", "Optical vibrations at Γ in cm⁻¹, each with the element that has the largest share of its kinetic energy: 183 (×3, 95% Zn), 185 (×3, 57% Zn), 208 (×3, 79% Cr), 311 (×2, 97% Cr), 364 (×3, 71% Cr), 434 (×3, 100% O), 454 (×2, 100% O), 457 (93% Cr), 463 (×3, 79% O), 488 (×3, 67% O), 491 (×2, 97% O), 507 (×3, 96% O), 604 (×3, 99% O), 608 (×3, 77% O), 654 (93% O), 687 (100% O). In a polar crystal these are the transverse frequencies.", "Each element's frequency in cm⁻¹, if one of its atoms moved in every primitive cell, all in step, with the other atoms held, as a root mean square over sites and directions: Zn 207, Cr 348 and O 505. The root mean square of all the frequencies at Γ, with the three acoustic ones as zero, is 432 cm⁻¹."]}, "run_times": {"this_calculation": ["Our DFT code, r²SCAN+U finite-difference Γ-point phonons with their ground state (28 atoms, 36 k-points, spin-polarised): 18 min on 16 vCPUs (Intel Xeon)."]}}